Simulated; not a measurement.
{"formula": "Sr3CaAs2N", "space_group": "Immm", "property": "Bader charges", "method": {"name": "r²SCAN+rVV10, with Bader's analysis of the density", "program": "our DFT code", "known_error": "In our tests on over 100 crystals, our DFT code's and VASP's mean charges of an element differed by 0.01 e in the median, and by about 0.3 e at most, in perchlorates, where our DFT code's match a calculation with all the electrons."}, "notes": ["Sites are numbered by element in the order of the structure's list, and are given only where an element's atoms differ by 0.05 e or more.", "A Bader charge is not an oxidation state: in a salt it's usually smaller, and in an alloy it also counts how the atoms share the space.", "Our own script averages the atoms' charges, and gives any maximum of the density on a bond between two like atoms of a non-metal or metalloid to those atoms.", "Electrons between the atoms, as in an electride, count as an atom's unless the density has a maximum there."], "caution": "The crystal's structure or ground state is in some doubt; see the notes after the results.", "structure": {"cell": {"a": 4.743, "b": 4.82, "c": 16.135}, "sites": [["Sr", "2a", 0, 0, 0], ["Sr", "4j", 0.5, 0, 0.3307], ["Ca", "2c", 0.5, 0.5, 0], ["As", "4j", 0.5, 0, 0.1348], ["N", "2d", 0.5, 0, 0.5]], "relaxed_in": "r²SCAN+rVV10", "starting_structure": "a calculated one from the Alexandria database"}, "values": {"mean_charges_e": {"Sr": 1.4, "Ca": 1.4, "As": -1.93, "N": -1.73}, "charges_of_unlike_sites_e": {"Sr1": 1.34, "Sr2": 1.43}, "mean_basin_volumes_Å3": {"Sr": 20.1, "Ca": 13.7, "As": 46.2, "N": 17.9}}, "ground_state": {"method": "r²SCAN+rVV10", "program": "our DFT code", "energy_above_hull_meV_per_atom": 52, "magnetic_order": "antiferromagnetic", "kind_of_order_is_decided_in_this_method": false}, "notes_on_the_results": {"notes": ["The remaining notes are on the crystal's structure and ground state.", "The magnetic order is undecided, since the lowest states are too close to rank with confidence. Only some starts reach its moments, and DFT often gives such a metal moments that the real one lacks, so this one's may not be real."]}, "run_times": {"this_property": ["Our DFT code, r²SCAN+rVV10 single point with Bader charges (14 atoms, 270 k-points, spin-polarised): 82 s on 16 vCPUs (AMD EPYC)."]}}